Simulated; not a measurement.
{"series": "an adatom's exchange into the top layer, as the crystal changes (dopant: Zn; its sublattice: cation sites; face: (110); cover: none)", "what_changes": "the crystal", "about": "These values are gathered from the members' own records, and the series may have further members that aren't given here. A pair of members is compared in the methods that have both. The methods disagree on it if two put it in opposite orders, each by more than any stated margin, and it's otherwise too close to tell if one is within that margin. Signs are counted likewise. A percentage is null where the mean size is within the margin. Agreement between methods doesn't show that they're right.", "quantities": [{"quantity": "the barrier from the lowest earlier minimum on the surface to the saddle, in eV", "methods_and_checks": ["Plane-wave PAW DFT on slabs in the DFT code, with no zero-point terms. A learned potential proposed the structures, r²SCAN+rVV10 converged them, and any other method is a single point on those. This sort of step hasn't been checked against measurements. Where 17 of our saddles' energies from the gas were set against experiments, mostly for small molecules on silicon and metals, r²SCAN+rVV10 was off by 0.38 eV on average (70% of their mean size), and too low in 16. On the same structures the error was 0.30 eV (55%) in rev-vdW-DF2, 0.28 eV (51%) in RPBE. RPBE has no dispersion term, so can put a state that dispersion binds, as it does a large adsorbed molecule, far too high. The methods' agreement is therefore also counted without it."], "members": [{"member": "AlAs", "r²SCAN+rVV10": 1.56, "HSE06-D3(BJ)": 1.62, "rev-vdW-DF2": 1.52, "RPBE": 1.51}, {"member": "GaAs", "r²SCAN+rVV10": 1.12, "HSE06-D3(BJ)": 1.17, "rev-vdW-DF2": 1.06, "RPBE": 1.09, "ωB97M-V": 1.13}, {"member": "GaP", "r²SCAN+rVV10": 1.34, "HSE06-D3(BJ)": 1.4, "rev-vdW-DF2": 1.27, "RPBE": 1.3, "ωB97M-V": 1.34}, {"member": "GaSb", "r²SCAN+rVV10": 0.89, "HSE06-D3(BJ)": 0.94, "rev-vdW-DF2": 0.8, "RPBE": 0.83}, {"member": "InAs", "r²SCAN+rVV10": 0.94, "HSE06-D3(BJ)": 1.02, "rev-vdW-DF2": 0.88, "RPBE": 0.92}, {"member": "InP", "r²SCAN+rVV10": 1.09, "HSE06-D3(BJ)": 1.17, "rev-vdW-DF2": 1.05, "RPBE": 1.09, "ωB97M-V": 1.29}], "agreement": {"margin": 0.03, "all methods but RPBE": {"on_each_member's_sign": {"agree": 6, "disagree": 0}, "on_each_pair's_order": {"agree": 14, "disagree": 0, "too_close_to_tell": 1}}, "all methods": {"on_each_member's_sign": {"agree": 6, "disagree": 0}, "on_each_pair's_order": {"agree": 14, "disagree": 0, "too_close_to_tell": 1}}, "HSE06-D3(BJ) against r²SCAN+rVV10": {"on_each_member's_sign": {"agree": 6, "disagree": 0}, "on_each_pair's_order": {"agree": 14, "disagree": 0, "too_close_to_tell": 1}, "mean_difference": 0.0633, "mean_absolute_difference_as_percent_of_the_mean_size": 5.5, "mean_absolute_difference_in_changes_between_members_as_percent_of_their_mean_size": 5.2}, "rev-vdW-DF2 against r²SCAN+rVV10": {"on_each_member's_sign": {"agree": 6, "disagree": 0}, "on_each_pair's_order": {"agree": 14, "disagree": 0, "too_close_to_tell": 1}, "mean_difference": -0.06, "mean_absolute_difference_as_percent_of_the_mean_size": 5.2, "mean_absolute_difference_in_changes_between_members_as_percent_of_their_mean_size": 7.4}, "ωB97M-V against r²SCAN+rVV10": {"on_each_member's_sign": {"agree": 3, "disagree": 0}, "on_each_pair's_order": {"agree": 2, "disagree": 0, "too_close_to_tell": 1}, "mean_difference": 0.07, "mean_absolute_difference_as_percent_of_the_mean_size": 5.9, "mean_absolute_difference_in_changes_between_members_as_percent_of_their_mean_size": 80.0}, "RPBE against r²SCAN+rVV10": {"on_each_member's_sign": {"agree": 6, "disagree": 0}, "on_each_pair's_order": {"agree": 14, "disagree": 0, "too_close_to_tell": 1}, "mean_difference": -0.0333, "mean_absolute_difference_as_percent_of_the_mean_size": 2.9, "mean_absolute_difference_in_changes_between_members_as_percent_of_their_mean_size": 8.7}}}, {"quantity": "the largest rise on the whole way from the reactants to the products, any desorption included, in eV", "methods_and_checks": ["Plane-wave PAW DFT on slabs in the DFT code, with no zero-point terms. A learned potential proposed the structures, r²SCAN+rVV10 converged them, and any other method is a single point on those. This sort of step hasn't been checked against measurements. Where 17 of our saddles' energies from the gas were set against experiments, mostly for small molecules on silicon and metals, r²SCAN+rVV10 was off by 0.38 eV on average (70% of their mean size), and too low in 16. On the same structures the error was 0.30 eV (55%) in rev-vdW-DF2, 0.28 eV (51%) in RPBE. RPBE has no dispersion term, so can put a state that dispersion binds, as it does a large adsorbed molecule, far too high. The methods' agreement is therefore also counted without it."], "members": [{"member": "AlAs", "r²SCAN+rVV10": 1.56, "HSE06-D3(BJ)": 1.62, "rev-vdW-DF2": 1.52, "RPBE": 1.51}, {"member": "GaAs", "r²SCAN+rVV10": 1.12, "HSE06-D3(BJ)": 1.17, "rev-vdW-DF2": 1.06, "RPBE": 1.09, "ωB97M-V": 1.13}, {"member": "GaP", "r²SCAN+rVV10": 1.34, "HSE06-D3(BJ)": 1.4, "rev-vdW-DF2": 1.27, "RPBE": 1.3, "ωB97M-V": 1.34}, {"member": "GaSb", "r²SCAN+rVV10": 0.89, "HSE06-D3(BJ)": 0.94, "rev-vdW-DF2": 0.8, "RPBE": 0.83}, {"member": "InAs", "r²SCAN+rVV10": 0.94, "HSE06-D3(BJ)": 1.02, "rev-vdW-DF2": 0.88, "RPBE": 0.92}, {"member": "InP", "r²SCAN+rVV10": 1.09, "HSE06-D3(BJ)": 1.17, "rev-vdW-DF2": 1.05, "RPBE": 1.09, "ωB97M-V": 1.29}], "agreement": {"margin": 0.03, "all methods but RPBE": {"on_each_member's_sign": {"agree": 6, "disagree": 0}, "on_each_pair's_order": {"agree": 14, "disagree": 0, "too_close_to_tell": 1}}, "all methods": {"on_each_member's_sign": {"agree": 6, "disagree": 0}, "on_each_pair's_order": {"agree": 14, "disagree": 0, "too_close_to_tell": 1}}, "HSE06-D3(BJ) against r²SCAN+rVV10": {"on_each_member's_sign": {"agree": 6, "disagree": 0}, "on_each_pair's_order": {"agree": 14, "disagree": 0, "too_close_to_tell": 1}, "mean_difference": 0.0633, "mean_absolute_difference_as_percent_of_the_mean_size": 5.5, "mean_absolute_difference_in_changes_between_members_as_percent_of_their_mean_size": 5.2}, "rev-vdW-DF2 against r²SCAN+rVV10": {"on_each_member's_sign": {"agree": 6, "disagree": 0}, "on_each_pair's_order": {"agree": 14, "disagree": 0, "too_close_to_tell": 1}, "mean_difference": -0.06, "mean_absolute_difference_as_percent_of_the_mean_size": 5.2, "mean_absolute_difference_in_changes_between_members_as_percent_of_their_mean_size": 7.4}, "ωB97M-V against r²SCAN+rVV10": {"on_each_member's_sign": {"agree": 3, "disagree": 0}, "on_each_pair's_order": {"agree": 2, "disagree": 0, "too_close_to_tell": 1}, "mean_difference": 0.07, "mean_absolute_difference_as_percent_of_the_mean_size": 5.9, "mean_absolute_difference_in_changes_between_members_as_percent_of_their_mean_size": 80.0}, "RPBE against r²SCAN+rVV10": {"on_each_member's_sign": {"agree": 6, "disagree": 0}, "on_each_pair's_order": {"agree": 14, "disagree": 0, "too_close_to_tell": 1}, "mean_difference": -0.0333, "mean_absolute_difference_as_percent_of_the_mean_size": 2.9, "mean_absolute_difference_in_changes_between_members_as_percent_of_their_mean_size": 8.7}}}, {"quantity": "the reaction energy, in eV", "methods_and_checks": ["Plane-wave PAW DFT on slabs in the DFT code, with no zero-point terms. A learned potential proposed the structures, r²SCAN+rVV10 converged them, and any other method is a single point on those. This sort of step hasn't been checked against measurements. Where 17 of our saddles' energies from the gas were set against experiments, mostly for small molecules on silicon and metals, r²SCAN+rVV10 was off by 0.38 eV on average (70% of their mean size), and too low in 16. On the same structures the error was 0.30 eV (55%) in rev-vdW-DF2, 0.28 eV (51%) in RPBE. RPBE has no dispersion term, so can put a state that dispersion binds, as it does a large adsorbed molecule, far too high. The methods' agreement is therefore also counted without it."], "members": [{"member": "AlAs", "r²SCAN+rVV10": 0.14, "HSE06-D3(BJ)": 0.11, "rev-vdW-DF2": 0.22, "RPBE": 0.19}, {"member": "GaAs", "r²SCAN+rVV10": -0.25, "HSE06-D3(BJ)": -0.24, "rev-vdW-DF2": -0.2, "RPBE": -0.18, "ωB97M-V": -0.23}, {"member": "GaP", "r²SCAN+rVV10": -0.27, "HSE06-D3(BJ)": -0.26, "rev-vdW-DF2": -0.23, "RPBE": -0.22, "ωB97M-V": -0.23}, {"member": "GaSb", "r²SCAN+rVV10": -0.2, "HSE06-D3(BJ)": -0.2, "rev-vdW-DF2": -0.18, "RPBE": -0.17}, {"member": "InAs", "r²SCAN+rVV10": -0.57, "HSE06-D3(BJ)": -0.52, "rev-vdW-DF2": -0.5, "RPBE": -0.48}, {"member": "InP", "r²SCAN+rVV10": -0.73, "HSE06-D3(BJ)": -0.66, "rev-vdW-DF2": -0.65, "RPBE": -0.64, "ωB97M-V": -0.56}], "agreement": {"margin": 0.03, "all methods but RPBE": {"on_each_member's_sign": {"agree": 6, "disagree": 0}, "on_each_pair's_order": {"agree": 13, "disagree": 0, "too_close_to_tell": 2}}, "all methods": {"on_each_member's_sign": {"agree": 6, "disagree": 0}, "on_each_pair's_order": {"agree": 13, "disagree": 0, "too_close_to_tell": 2}}, "HSE06-D3(BJ) against r²SCAN+rVV10": {"on_each_member's_sign": {"agree": 6, "disagree": 0}, "on_each_pair's_order": {"agree": 14, "disagree": 0, "too_close_to_tell": 1}, "mean_difference": 0.0183, "mean_absolute_difference_as_percent_of_the_mean_size": 7.9, "mean_absolute_difference_in_changes_between_members_as_percent_of_their_mean_size": 11.9}, "rev-vdW-DF2 against r²SCAN+rVV10": {"on_each_member's_sign": {"agree": 6, "disagree": 0}, "on_each_pair's_order": {"agree": 13, "disagree": 0, "too_close_to_tell": 2}, "mean_difference": 0.0567, "mean_absolute_difference_as_percent_of_the_mean_size": 15.7, "mean_absolute_difference_in_changes_between_members_as_percent_of_their_mean_size": 8.0}, "ωB97M-V against r²SCAN+rVV10": {"on_each_member's_sign": {"agree": 3, "disagree": 0}, "on_each_pair's_order": {"agree": 2, "disagree": 0, "too_close_to_tell": 1}, "mean_difference": 0.0767, "mean_absolute_difference_as_percent_of_the_mean_size": 18.4, "mean_absolute_difference_in_changes_between_members_as_percent_of_their_mean_size": 31.2}, "RPBE against r²SCAN+rVV10": {"on_each_member's_sign": {"agree": 6, "disagree": 0}, "on_each_pair's_order": {"agree": 13, "disagree": 0, "too_close_to_tell": 2}, "mean_difference": 0.0633, "mean_absolute_difference_as_percent_of_the_mean_size": 17.6, "mean_absolute_difference_in_changes_between_members_as_percent_of_their_mean_size": 8.0}}}]}